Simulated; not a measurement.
{"material": "amorphous Al₆₆Hf₂₈Si₆ oxynitride with 18% N", "family": "amorphous high-κ oxides", "design": {"base": "Al", "second": "Si", "second_percent": 6, "third": "Hf", "third_percent": 28, "fourth": null, "fourth_percent": 0, "nitrogen": 18}, "nominal_atomic_percent": {"Al": 26.07, "Hf": 11.06, "N": 10.89, "O": 49.62, "Si": 2.37}, "method": "The learned potential PET-MAD-S 1.6 cooled 6 melts of about 100 atoms (starting temperature 4100 to 4500 K) at 90 to 99 K/ps, with its pressure corrected to DFT's, to 45% of their starting temperature, and then to 300 K in a few ps. r²SCAN+rVV10 then relaxed each glass's atoms and volume at 0 K. Springs kept the hot anions from pairing. So fast a quench leaves more disorder than a real glass has, and the composition may really crystallise or unmix. VASP then calculated the cells in r²SCAN+rVV10 at one k-point, without spin. A cell counts as relaxed if no force is over 0.15 eV/Å. A learned potential proposes how the ions follow a strain or a field, and directions in which it slides are pinned. That can leave one cell's modulus a fifth too high. The moduli are Voigt's averages, an upper bound. Neighbours are counted within 1.32 times the cation's usual distance to its three nearest anions, and their means are over the cations. The mean bond length averages each kind of bond's median. The formation energy is from the elements' crystals and molecules, whose runs had their own cutoff and k-meshes, with no correction. The electrons' responses are plain r²SCAN's. The spectrum is of independent electrons on a finer mesh, with the empty bands raised by HSE06's shift. Tauc's line is fitted where α is 30,000 to 200,000 per cm, and no gap is given where it ends well below the cells' lowest transitions. The index is at 633 nm, from ε∞ in a finite field, with that spectrum's dispersion.", "check_against_measurements": {"summary": "Against measurements on dense films and bulk glasses of oxides and oxynitrides, this method's mean error, and its root-mean-square error in a change, were: density 1% low and 5% (45 cases); Young's modulus 18% low and 21% (29 cases); index 1% high and 3% (34 cases); dielectric constant κ 3% low and 37% (76 cases); Tauc gap 13% low and 23% (31 cases, and 1 with no value). Over amorphous materials of all sorts, they were 1% high and 2% for 50 bond lengths, and 1% high and 13% for 53 coordination numbers. No formation energy or thermal conductivity was compared.", "properties": {"density": {"bar": "met", "least_change_taken_as_resolved": "12%"}, "Young's modulus": {"bar": "missed, with an error in a change of 21% (23% among films), against a bar of 11% and 64% for predicting no change", "least_change_taken_as_resolved": "26%"}, "refractive index": {"bar": "missed, with an error in a change of 4.1% among films, against a bar of 3.5% and 19% for predicting no change", "least_change_taken_as_resolved": "7%"}, "dielectric constant κ": {"bar": "missed, with an error in a change of 37% (45% among films), against a bar of 15% and 90% for predicting no change", "least_change_taken_as_resolved": "57%"}, "Tauc gap": {"bar": "missed, with an error in a change of 23%, against a bar of 9% and 39% for predicting no change", "least_change_taken_as_resolved": "26%"}, "mean bond length": {"bar": "missed, with an error in a change of 2.7% among films, against a bar of 2% and 22% for predicting no change", "least_change_taken_as_resolved": "4%"}, "mean coordination number": {"bar": "missed, with an error in a change of 13% (15% among films), against a bar of 10% and 69% for predicting no change", "least_change_taken_as_resolved": "17%"}}}, "density_g_per_cm3": {"mean": 5.36, "standard_error": 0.042, "cells": 6}, "youngs_modulus_gpa": {"mean": 157.12, "standard_error": 7.401, "cells": 6}, "refractive_index": {"mean": 1.903, "standard_error": 0.009, "cells": 4}, "static_dielectric_constant": {"mean": 11.89, "standard_error": 0.425, "cells": 4}, "tauc_gap_ev": {"mean": 4.723, "standard_error": 0.131, "cells": 4}, "mean_coordination": {"mean": 4.89, "standard_error": 0.037, "cells": 6}, "mean_bond_length_angstrom": {"mean": 1.917, "standard_error": 0.002, "cells": 6}, "formation_energy_ev_per_atom": {"mean": -2.96, "standard_error": 0.01, "cells": 6}, "reuss_lower_bound_on_youngs_modulus_gpa": 141.489, "neighbours": {"Al": {"N": {"number": 0.911, "median_distance_angstrom": 1.882}, "O": {"number": 3.58, "median_distance_angstrom": 1.813}}, "Hf": {"N": {"number": 1.288, "median_distance_angstrom": 2.135}, "O": {"number": 4.727, "median_distance_angstrom": 2.104}}, "N": {"Al": {"number": 2.2, "median_distance_angstrom": 1.882}, "Hf": {"number": 1.308, "median_distance_angstrom": 2.135}, "Si": {"number": 0.323, "median_distance_angstrom": 1.718}}, "O": {"Al": {"number": 1.886, "median_distance_angstrom": 1.813}, "Hf": {"number": 1.047, "median_distance_angstrom": 2.104}, "Si": {"number": 0.121, "median_distance_angstrom": 1.658}}, "Si": {"N": {"number": 1.5, "median_distance_angstrom": 1.718}, "O": {"number": 2.571, "median_distance_angstrom": 1.658}}}, "spectrum": {"note": "Near and below the gap it includes the defect states that so fast a quench leaves.", "photon_energy_ev": [3.7, 4.2, 4.7, 5.2, 5.7, 6.2, 6.7, 7.2, 7.7], "epsilon_2": [0.0, 0.005, 0.041, 0.201, 0.481, 1.04, 1.626, 2.093, 2.757]}, "notes_on_the_results": {"remarks": ["HSE06's highest filled and lowest empty levels at Γ, which may be a defect's, lie 4.54, 4.25, 3.89, 4.43 eV apart in the cells. It puts the six levels on each side of the gap 0.99 eV further apart, on average, than r²SCAN does.", "Tauc's line is fitted to the cells' mean r²SCAN spectrum of independent electrons, raised by that much, where α is 30,000 to 200,000 cm⁻¹. α first reaches 10,000 cm⁻¹ at 4.95 eV and 100,000 cm⁻¹ at 5.90 eV.", "The cells' own indices are 1.879, 1.899, 1.911, 1.921, and those cells' mean density is 5.339 g/cm³."]}, "run_times": ["melt and quench on the learned potential PET-MAD-S 1.6 (with VASP's single points, to correct its pressure), 6 runs (99 to 101 atoms): 5,499 to 7,587 s each on 4 vCPUs (AMD EPYC).", "r²SCAN+rVV10 relaxation in VASP, 6 runs (99 to 101 atoms): 293 to 428 s each on 16 vCPUs (AMD EPYC, Intel Xeon).", "r²SCAN response to a field in VASP, 4 runs (99 to 101 atoms): 444 to 823 s each on 16 vCPUs (AMD EPYC, Intel Xeon).", "r²SCAN+rVV10 force constants in VASP, 4 runs (99 to 101 atoms): 504 to 853 s each on 16 vCPUs (AMD EPYC, Intel Xeon).", "r²SCAN+rVV10 elastic constants in VASP, 6 runs (99 to 101 atoms): 667 to 1,095 s each on 16 vCPUs (AMD EPYC, Intel Xeon).", "HSE06 levels in VASP, 4 runs (99 to 101 atoms): 128 to 161 s each on 16 vCPUs (AMD EPYC).", "r²SCAN optical spectrum in VASP, 4 runs (99 to 101 atoms): 448 to 863 s each on 16 vCPUs (AMD EPYC, Intel Xeon)."]}